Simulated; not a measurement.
{"formula": "MnPt6Cu", "space_group": "P4/mmm", "property": "Bader charges", "method": {"name": "r²SCAN, with Bader's analysis of the density", "program": "our DFT code", "known_error": "In our tests on over 100 crystals, our DFT code's and VASP's mean charges of an element differed by 0.01 e in the median, and by about 0.3 e at most, in perchlorates, where our DFT code's match a calculation with all the electrons."}, "notes": ["Sites are numbered by element in the order of the structure's list, and are given only where an element's atoms differ by 0.05 e or more.", "A Bader charge is not an oxidation state: in a salt it's usually smaller, and in an alloy it also counts how the atoms share the space.", "Our own script averages the atoms' charges, and gives any maximum of the density on a bond between two like atoms of a non-metal or metalloid to those atoms.", "Electrons between the atoms, as in an electride, count as an atom's unless the density has a maximum there.", "The values leave out spin–orbit coupling.", "The remaining notes are on the crystal's structure and ground state.", "r²SCAN can give a metal moments that are too large, or that the real one lacks, and can choose the wrong order."], "caution": "The crystal's structure or ground state is in some doubt; see the notes after the results.", "values": {"mean_charges_e": {"Mn": 1.14, "Pt": -0.27, "Cu": 0.49}, "charges_of_unlike_sites_e": {"Pt1": -0.36, "Pt2": -0.18, "Pt3": -0.27}, "mean_basin_volumes_Å3": {"Mn": 9.4, "Pt": 16.3, "Cu": 10.0}}, "structure": {"cell": {"a": 3.89, "c": 7.764}, "sites": [["Mn", "1a", 0, 0, 0], ["Pt", "1c", 0.5, 0.5, 0], ["Pt", "1d", 0.5, 0.5, 0.5], ["Pt", "4i", 0, 0.5, 0.2524], ["Cu", "1b", 0, 0, 0.5]], "relaxed_in": "r²SCAN", "starting_structure": "a calculated one from the Alexandria database"}, "ground_state": {"method": "r²SCAN", "program": "our DFT code", "energy_above_hull_meV_per_atom": 1, "magnetic_order": "antiferromagnetic"}, "notes_on_the_results": {"notes": ["The remaining notes are on the crystal's structure and ground state.", "Learned potentials relaxed some other structures of this formula and put them higher, and DFT didn't calculate them, so one may still be lower."]}, "run_times": {"this_property": ["Our DFT code, r²SCAN single point with Bader charges (16 atoms, 392 k-points, spin-polarised): 40 s on 16 vCPUs (AMD EPYC)."]}}